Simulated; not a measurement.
{"formula": "MgPdPt2O6", "space_group": "Cmmm", "property": "point defect", "of": {"defect": "Al on Mg's site"}, "method": {"name": "r²SCAN supercell at one k-point, searched from several starting structures in PBEsol, corrected for its size, and set against HSE06's band edges", "program": "VASP 6.6.1, with our DFT code for the band edges and the permittivity, and pydefect 0.10.1 for the correction"}, "notes": ["Charges from +1 to −1 were calculated, in a supercell of 80 atoms whose images lie 9.5 Å apart. There, at one mean-value k-point, away from Γ, VASP relaxed ten defect structures with PBEsol, and then, with r²SCAN, the best at each charge that the defect held. A relaxation stops, often at its first step in the second functional, once it is predicted to gain under 4 meV more in the first or 8 meV in the second, and that gain is counted. One that runs out of steps may have up to 50 meV left. The size correction (after Kumagai and Oba) uses a static permittivity of 11.5 to 13.6 by axis.", "Only the nearest neighbours are listed, so longer bonds may be left out."], "caution": "Some of these results are doubtful; see the notes after them.", "structure": {"cell": {"a": 7.079, "b": 9.92, "c": 3.17}, "sites": [["Mg", "2a", 0, 0, 0], ["Pd", "2b", 0.5, 0, 0], ["Pt", "4f", 0.25, 0.25, 0.5], ["O", "4j", 0, 0.1482, 0.5], ["O", "8p", 0.2125, 0.3723, 0]], "relaxed_in": "r²SCAN", "starting_structure": "a calculated one from the Open Quantum Materials Database"}, "values": {"host_band_gap_eV": 2.17, "stable_charges": [1, 0], "further_charges_may_be_stable": true, "transition_levels": [{"charges": "+1/0", "above_valence_band_eV": null, "below_conduction_band_eV": null}], "formation_energy_with_fermi_level_at_valence_band_top_eV": {"+1": 1.14, "0": null}, "formation_energy_with_fermi_level_in_mid_gap_eV": 2.22, "growth_for_these_energies": {"chemical_potentials_from_elements_at_0_K_eV": {"Al": -6.8, "Mg": -4.88}, "in_equilibrium_with": ["solid PdO from the Materials Project", "solid PdPt₃ from Alexandria", "solid MgAl₂O₄ from the Materials Project", "solid Mg₆PtO₈ from our own calculations"]}, "unpaired_electrons": {"+1": 0, "0": 1}}, "ground_state": {"method": "r²SCAN", "program": "our DFT code", "energy_above_hull_meV_per_atom": 0, "magnetic_order": "none"}, "notes_on_the_results": {"notes": ["Aligned by the mean electrostatic potential, HSE06's valence-band top lies 0.78 eV below r²SCAN's, and its conduction-band bottom 0.45 eV above r²SCAN's, whose gap is 0.94 eV with the supercell's settings. These values leave out spin–orbit coupling, which hardly changes the ground state's gap. Unless it is said below, a deep level stays put while those edges move, so its depth changes by that edge's shift.", "It isn't known whether the defect can turn negative.", "At a charge of +1, it has 8 O at 2.02 to 2.39 Å, where Mg had 8 O at 2.16 to 2.40 Å. At a charge of 0 the defect has the localised electron. 44% of its orbital is on one Pt, with 23% in all on two O nearby. The Pt's 6 bonds to O, of 2.01 to 2.08 Å, lengthen by between 0.01 and 0.19 Å.", "By these energies the crystal can't form from O₂ at 1000 K and 1 bar (−1.10 eV for O), so the growth that needs the least of that gas is taken, whether or not it is the best.", "The following capture's numbers are only for information, and aren't settled, since the energy of one of its two charges isn't. At a charge of 0 the defect can capture a hole from the valence-band top, which frees 1.88 eV. The atoms then move, by 2.4 amu^½ Å in mass-weighted distance, and give 0.50 eV to phonons, so the emission peaks at 1.38 eV. Of that relaxation, 0.05 eV is the correction for the cell's size, mostly for the ions' polarisation beyond it. The motion and its forces are only those within the cell. By the forces that set off that motion, the phonons' mean energy is 49 meV, and so the Huang–Rhys factor is 10. That makes the band 0.37 eV wide at half its height in the cold, and 0.43 eV at 300 K. The two states' parabolas cross 0.94 eV up, which is the classical barrier to capture without light. Any error in HSE06's gap passes into these energies.", "At a charge of −1 the extra electrons spread widely from each of the search's usual starting structures that settled in PBEsol, whose conduction band lies too low. So four distorted starting structures were relaxed again at a k-point where that band lies 0.08 eV higher. None gave a settled structure with those electrons localised in the gap. A DX centre isn't ruled out.", "At a charge of 0 the electron is loosely trapped. In our tests such ones came out up to 1.1 eV deeper than in HSE06, so that charge's energy and levels aren't settled.", "These numbers aren't settled, and are only for information. With the Fermi level at the valence-band top, the formation energy came out at 3.01 eV at a charge of 0. A localised carrier's energy is from an orbital of the distorted cell without it, and moves with its band edge from r²SCAN to HSE06. Counted from the valence-band top, the runs put the level (+1/0) at 1.88 eV.", "The remaining notes are on the crystal's structure and ground state.", "In our tests on compounds of Rh, Ir, Pd, Pt or Au with oxygen or a halogen, so narrow a gap in r²SCAN was typically 45 to 65% narrower than HSE06's, which may itself be too wide."], "on_the_method": {"known_error": "Twenty donors' levels were 0.15 eV from measured ones on average, but the seven deeper than 0.1 eV were 0.4 off and the worst 1.4; formation energies were 0.5 eV off for Schottky and Frenkel pairs, nearly all in halides, and a like calculation of neutral oxygen vacancies was 0.8 eV off."}}, "run_times": {"this_property": ["Our DFT code, r²SCAN single point (10 atoms, 105 k-points): 7 s on 4 vCPUs (AMD EPYC).", "Our DFT code, HSE06 single point with band energies (10 atoms, 150 k-points, bands at 5 k-points): 94 s on 16 vCPUs (AMD EPYC).", "Our DFT code, r²SCAN single point with band energies (10 atoms, 150 k-points, bands at 4 k-points): 8 s on 4 vCPUs (AMD EPYC).", "Our DFT code, r²SCAN DFPT Γ-point phonons, permittivity and Born charges with their ground state (10 atoms, 240 k-points, further k-points of its own for the field's response): 43 s on 16 vCPUs (AMD EPYC).", "pydefect, finite-size charge corrections, 13 runs: 2 to 3 s each on 4 vCPUs, summing to 27 s.", "Its runs, timed or not, include those on the perfect crystal, and any on an element, but not those behind its hull of competing phases."]}}